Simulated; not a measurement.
{"formula": "Ag2InGaTe4", "space_group": "I-42m", "property": "Pockels effect", "method": {"name": "r²SCAN perturbation theory for χ⁽²⁾, the Raman tensors and the Born charges, and r²SCAN+rVV10 finite displacements for the vibrations at Γ, in a clamped cell at 0 K and at low optical frequency", "program": "The DFT code, with our own scripts for combining those by Veithen, Gonze and Ghosez's formula", "known_error": "The error of these figures isn't known, since our tests against measurement counted no such run."}, "notes": ["The remaining notes are on the crystal's structure and ground state.", "r²SCAN+rVV10 puts Cu's and Ag's filled d levels too high, so such a compound's gap is typically 0.6 to 1.1 eV too narrow, and can close.", "With spin–orbit coupling a gap in r²SCAN+rVV10 is usually too narrow, so it needn't be nearer the real one than the gap without."], "caution": "Some of these results are doubtful; see the notes after them.", "structure": {"cell": {"a": 6.249, "c": 12.999}, "sites": [["Ag", "4d", 0, 0.5, 0.25], ["In", "2a", 0, 0, 0], ["Ga", "2b", 0, 0, 0.5], ["Te", "8i", 0.2372, 0.2372, 0.3763]], "relaxed_in": "r²SCAN+rVV10", "starting_structure": "a calculated one from the Alexandria database"}, "values": {"largest_r_pm_per_V": null, "largest_n3r_pm_per_V": null, "largest_n3r_over_the_permittivity_along_the_field_pm_per_V": null}, "ground_state": {"method": "r²SCAN+rVV10", "program": "dft", "energy_above_hull_meV_per_atom": 18, "magnetic_order": "none"}, "notes_on_the_results": {"notes": ["This run failed a check, so its figures are only in these notes, as calculated, and aren't given as values. In r²SCAN+rVV10 the gap is only 0.20 eV, under our limit of 0.3 eV, below which a response of third order may be far off. In r²SCAN+rVV10 the least direct gap is only 0.20 eV, under our limit of 0.7 eV, below which a response of third order depends strongly on the gap, and may not be converged. In r²SCAN+rVV10 the least direct gap is only 0.20 eV, under our limit of 0.3 eV, below which the response to a field may not be converged.", "The electrons' response keeps r²SCAN's own gap, which is about 0.2 eV on its k-mesh, though a mesh can miss the band edges. The cell is clamped, as above its acoustic resonances, so the part that a piezoelectric strain adds is left out.", "r in pm/V, with its electrons' and its ions' parts in brackets, and x, y and z along a, b and c: r₆₃ = +10.4 (+9.47, +0.96), r₄₁ = +9.30 (+9.85, −0.54), and symmetry gives the rest.", "The largest coefficient for any polarisation of the light and direction of the field is 11.2 pm/V, for light polarised at θ = 59° from z and φ = 45° from x, and a field at θ = 47° from z and φ = 45° from x. The clamped permittivity along that field is 13.2.", "Of that coefficient, taken as positive, the electrons give +11.1 pm/V and the ions +0.12. The ions' largest parts come from the vibrations at 136 cm⁻¹ (+0.62 pm/V, with its kinetic energy 56% on Te and 42% on Ag), 187 cm⁻¹ (−0.57 pm/V, with 67% on Ga and 32% on Te) and 158 cm⁻¹ (−0.56 pm/V, with 50% on Te and 48% on In).", "The electrons' refractive index n at low frequency is 3.335 for light polarised across c and 3.272 along it. A field E changes the refractive index n by −n³rE/2.", "The product n³r reaches 411 pm/V, for about the same light and field as r.", "The ratio of n³r to the clamped permittivity along the field reaches 32.1 pm/V, for light polarised at θ = 70° from z and φ = 45° from x, and a field at θ = 27° from z and φ = 45° from x. There n is 3.328, the clamped permittivity is 12.6, and r is 10.9 pm/V, of which the electrons give +10.3 pm/V and the ions +0.59. The ions' largest parts come from the vibrations at 113 cm⁻¹ (+0.29 pm/V, with its kinetic energy 75% on Ag and 18% on Te) and 136 cm⁻¹ (+0.28 pm/V, with 56% on Te and 42% on Ag).", "Spin–orbit coupling, which this response leaves out, closes the crystal's calculated gap, and if it closes the real one these values don't hold.", "The remaining notes are on the crystal's structure and ground state.", "Another structure of this formula, one from the Materials Project in space group I-4, lies 17 meV per atom below the crystal."]}, "run_times": {"this_property": ["r²SCAN DFPT Raman tensors and χ⁽²⁾ with their ground state (8 atoms, 4×4×4 k-mesh, 7×7×7 k-mesh for the density and further k-points of its own for the field's response): 31 min on 16 vCPUs (Intel Xeon).", "r²SCAN+rVV10 finite-difference Γ-point phonons with their ground state (8 atoms, 147 k-points): 70 s on 16 vCPUs (AMD EPYC).", "r²SCAN DFPT permittivity and Born charges with their ground state (8 atoms, 147 k-points, 8×8×8 k-mesh for the density and further k-points of its own for the field's response): 3.1 min on 16 vCPUs (AMD EPYC).", "Together these used 9.4 vCPU-hours."]}}